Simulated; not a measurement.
{"formula": "CaC2O2N2", "space_group": "R3c", "property": "elastic stiffness", "method": {"name": "r²SCAN, from the stresses under small strains with the atoms relaxed, at 0 K", "program": "dft", "known_error": "In our tests of r²SCAN on semiconductors and insulators without moments, the bulk modulus was typically 6% from the measured one (167 crystals), and the shear modulus 4%, mostly too high (57)."}, "notes": ["The remaining notes are on the crystal's structure and ground state.", "The gap in r²SCAN is typically 20 to 30% too narrow, by our tests."], "caution": "Some of these results are doubtful; see the notes after them.", "structure": {"cell": {"a": 11.503, "c": 12.074}, "sites": [["Ca", "18b", 0.0063, 0.3585, 0], ["C", "18b", 0.122, 0.0158, 0.1428], ["C", "18b", 0.1307, 0.0441, 0.883], ["O", "18b", 0.1261, 0.4242, 0.8152], ["O", "18b", 0.1663, 0.4086, 0.5448], ["N", "18b", 0.0165, 0.1263, 0.6417], ["N", "18b", 0.0461, 0.1353, 0.3842]], "relaxed_in": "r²SCAN", "starting_structure": "a calculated one from the Materials Project"}, "values": {"bulk_modulus_GPa": null, "shear_modulus_GPa": null, "young_modulus_GPa": null, "poisson_ratio": null, "elastically_stable": null, "elastic_constants_GPa": null, "density_g_per_cm3": 2.68}, "ground_state": {"method": "r²SCAN", "program": "dft", "energy_above_hull_meV_per_atom": 6, "magnetic_order": "none"}, "notes_on_the_results": {"notes": ["A strain of about 1% moves atoms by up to 0.15 Å, too far for the stresses to be taken as linear in it, so there are no reliable elastic constants. The crystal is very soft along that motion, or unstable. Atoms of the site O2, counting that element's sites in the structure's order, move furthest, one of them roughly along c, under the strain ε₁ = −0.3%, ε₂ = −0.8%, ε₆ = −0.9% (x along a and y in the plane of a and b).", "A linear fit to the stresses all the same gives, in GPa, C₁₁ = 127, C₁₂ = 115, C₁₃ = 31.9, C₃₃ = 82.2, C₄₄ = 4.7, C₁₄ = −17.8 (atoms relaxed under strains of about 1%, x along a and y in the plane of a and b). By those the crystal would be mechanically unstable. These numbers may be far off, and don't count as results."]}, "run_times": {"this_property": ["r²SCAN relaxation in a fixed cell for the elastic constants, 4 runs (42 atoms, 54 k-points): from 46 s to 74 s (both of those: 6 steps) on 16 vCPUs, summing to 4.0 min."]}}